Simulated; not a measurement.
{"formula": "RbCrCl3", "space_group": "C2/c", "property": "Bader charges", "method": {"name": "r²SCAN+U+rVV10 (U = 1 eV on Cr), with Bader's analysis of the density", "program": "our DFT code", "known_error": "In our tests on over 100 crystals, our DFT code's and VASP's mean charges of an element differed by 0.01 e in the median, and by about 0.3 e at most, in perchlorates, where our DFT code's match a calculation with all the electrons."}, "notes": ["A Bader charge is not an oxidation state: in a salt it's usually smaller, and in an alloy it also counts how the atoms share the space.", "Our own script averages the atoms' charges, and gives any maximum of the density on a bond between two like atoms of a non-metal or metalloid to those atoms.", "The remaining notes are on the crystal's structure and ground state.", "In our tests on five chlorides and bromides, the gap in r²SCAN with a U was up to 1.5 eV too narrow.", "r²SCAN+U+rVV10 can choose the wrong magnetic order, or give one to a crystal that really has none."], "values": {"mean_charges_e": {"Rb": 0.88, "Cr": 1.36, "Cl": -0.75}, "mean_basin_volumes_Å3": {"Rb": 28.1, "Cr": 11.3, "Cl": 30.1}}, "structure": {"cell": {"a": 12.089, "b": 6.941, "c": 12.392, "beta": 93.18}, "sites": [["Rb", "8f", 0.166, 0.4816, 0.3712], ["Cr", "4a", 0, 0, 0], ["Cr", "4e", 0, 0.9653, 0.25], ["Cl", "8f", 0.0789, 0.2137, 0.1399], ["Cl", "8f", 0.0842, 0.2738, 0.6428], ["Cl", "8f", 0.1674, 0.0145, 0.9073]], "relaxed_in": "r²SCAN+U+rVV10 (U = 1 eV on Cr)", "starting_structure": "a calculated one from the Materials Project"}, "ground_state": {"method": "r²SCAN+U+rVV10", "program": "our DFT code", "energy_above_hull_meV_per_atom": 0, "magnetic_order": "ferrimagnetic"}, "notes_on_the_results": {"notes": ["The remaining notes are on the crystal's structure and ground state.", "Its opposed Cr moments are equal, as in an antiferromagnet, and it counts as ferrimagnetic only because no symmetry relates their sites."]}, "run_times": {"this_property": ["Our DFT code, r²SCAN+U+rVV10 single point with Bader charges (20 atoms, 100 k-points, spin-polarised): 57 s on 16 vCPUs (AMD EPYC)."]}}